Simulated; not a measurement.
{"formula": "Ba8AgBi5", "space_group": "I-4", "property": "surface energy and band edges", "of": {"face": "(1 0 0)", "terminations": ["Ba, with 2 Bi at 0.72 Å beneath it as cut", "Ba, with Bi at 0.43 Å beneath it as cut"]}, "method": {"name": "r²SCAN+rVV10 on a slab", "program": "dft"}, "notes": ["The cut parts a slightly buckled plane of atoms, and a face that ends in the whole plane can have very different values.", "The slab's two sides differ, so its energy and stress are their means, and any pair of numbers is in the order of the terminations.", "The slab is bare and stoichiometric. A learned potential (PET-OMat) chose its cut.", "The values leave out spin–orbit coupling.", "The remaining notes are on the crystal's structure and ground state.", "The ground state's two gaps alone don't show whether spin–orbit coupling has inverted the bands.", "With spin–orbit coupling a gap in r²SCAN+rVV10 is usually too narrow, unless the bands are inverted, so it needn't be nearer the real one than the gap without."], "caution": "Some of these results are doubtful; see the notes after them.", "structure": {"cell": {"a": 10.583, "c": 10.557}, "sites": [["Ba", "8g", 0.0741, 0.1823, 0.312], ["Ba", "8g", 0.0751, 0.3301, 0.9492], ["Ag", "2a", 0, 0, 0], ["Bi", "2c", 0, 0.5, 0.25], ["Bi", "8g", 0.1294, 0.2515, 0.6296]], "relaxed_in": "r²SCAN+rVV10", "starting_structure": "a calculated one from the Alexandria database", "slab": {"atoms": 42, "thickness_A": 15.9, "surface_cell": {"a": 10.56, "b": 10.58, "gamma": 90.0}}}, "values": {"mean_surface_energy_J_per_m2": null, "ionisation_energy_eV": null, "electron_affinity_eV": null}, "ground_state": {"method": "r²SCAN+rVV10", "program": "dft", "energy_above_hull_meV_per_atom": 1, "magnetic_order": "none"}, "notes_on_the_results": {"notes": ["As cut, the slab has an electric field inside, from a polar cut or from charge that passes between its sides, and it wasn't relaxed. Another termination of this face needn't have one. Such a field tilts a slab's levels, and makes its energy depend on its thickness. So its figures are unreliable, and none is given as a value.", "The cut breaks 11.6 Ba–Bi (3.51 to 3.85 Å) and 2.7 Ba–Ag (3.62 to 3.90 Å) bonds per nm², besides 4.5 Ba–Ba (3.99 to 4.16 Å) contacts, for the two new faces together.", "The remaining notes are on the crystal's structure and ground state.", "At its size, the gap in r²SCAN+rVV10 is typically 20 to 40% too narrow, by our tests, and can be under half the real one."], "on_the_method": {"known_error": "None applies, since it gives no value."}}, "run_times": {"this_property": ["The learned potential PET-OMat, first guess at the structure, which DFT may not use (14 atoms): 10 s on 4 vCPUs (AMD EPYC).", "The learned potential PET-OMat, screening and relaxations of candidate slabs, 4 runs (at most 128 atoms): from 70 s (1 face) to 7.3 min (12 faces) on 16 vCPUs, summing to 11 min.", "r²SCAN+rVV10 single point, 32 runs: from 16 s (28 atoms, 4 k-points, cell with vacuum) to 4.3 min (42 atoms, 36 k-points, cell with vacuum) on 16 vCPUs, summing to 45 min.", "r²SCAN+rVV10 single point, 2 runs (14 atoms, 63 k-points): 2.0 to 2.3 min each on 4 vCPUs (Intel Xeon).", "r²SCAN+rVV10 relaxation in a fixed cell, 8 runs (cell with vacuum): from 42 s (28 atoms, 9 k-points, 6 steps) to 5.4 min (84 atoms, 6 k-points, 6 steps) on 16 vCPUs, summing to 22 min.", "r²SCAN+rVV10 single point with band energies, 4 runs (cell with vacuum): from 80 s (42 atoms, 9 k-points, bands at 14 k-points) to 9.0 min (84 atoms, 6 k-points, bands at 10 k-points) on 16 vCPUs, summing to 20 min.", "r²SCAN+rVV10 single point with band energies, 2 runs (14 atoms, bands at 1 k-point): 23 s (32 k-points) and 34 s (3×3×3 k-mesh) on 4 vCPUs (Intel Xeon).", "HSE06 single point with band energies (14 atoms, 3×3×3 k-mesh, bands at 5 k-points): 34 s on 16 vCPUs (AMD EPYC).", "HSE06 single point, 4 runs (cell with vacuum): from 76 s (28 atoms, 4 k-points) to 6.8 min (56 atoms, 2 k-points) on 16 vCPUs, summing to 13 min.", "Together these used 30 vCPU-hours.", "These runs were for 9 cuts of its faces together."]}}